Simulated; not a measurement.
{"series": "H2O* → OH* + H* on Rh(211)", "what_changes": "the layer that covers the face", "about": "These values are gathered from the members' own records, and the series may have further members that aren't given here. A pair of members is compared in the methods that have both. The methods disagree on it if two put it in opposite orders, each by more than any stated margin, and it's otherwise too close to tell if one is within that margin. Signs are counted likewise. A percentage is null where the mean size is within the margin. Agreement between methods doesn't show that they're right.", "quantities": [{"quantity": "the top above the free molecule, in eV", "methods_and_checks": ["Plane-wave PAW DFT. rev-vdW-DF2 made the structures and vibrations, from starts that learned potentials proposed, and r²SCAN+rVV10, optB88-vdW and RPBE are single points on those structures. optB88-vdW is close kin to rev-vdW-DF2, so their agreement shows little. RPBE has no dispersion, so it binds large fragments too weakly, to the slab and to each other. A star marks what is adsorbed. Energies are electronic, with no zero-point energy unless they say so. PET-MAD ran with D3 dispersion. A covered cell keeps its whole layer, and no barrier to getting through that is counted. Against 15 barriers of small molecules on Ru, Rh, Ir and NiAl, derived from measurements (three are those of functionals that match molecular beams, one of them RPBE), the mean absolute error was 0.41 eV (46% of the mean size) in rev-vdW-DF2, 0.50 (55%) in r²SCAN+rVV10, 0.35 (39%) in optB88-vdW and 0.16 (18%) in RPBE. On average rev-vdW-DF2 put the 7 from the gas 0.56 eV (77%) too low, the 5 splittings on the surface 0.29 eV (31%) too low and the 3 recombinations 0.28 eV (22%) too high. In rev-vdW-DF2, 29 differences between them of over 0.2 eV (0.87 on average) were 58% off, and 86% had the right sign. So rev-vdW-DF2 missed our pass mark (0.2 eV and 25%, with differences under 50% off and 85% right in sign). RPBE met it. Trends between faces are barely tested. No measured case had a halogen, a precursor or a large ligand, or was on Mo or a silicide. That check is of clean faces. Among spectators only two values were checked, water's binding among O on Ru and CO's barrier to burning among O on Rh (with 0.44 of a layer, against the measured 0.5), and the mean absolute error was 0.18 eV (20% of the mean size) in rev-vdW-DF2, 0.33 (37%) in r²SCAN+rVV10, 0.18 (21%) in optB88-vdW and 0.27 (30%) in RPBE. These are too few for a pass."], "members": [{"member": "none", "rev-vdW-DF2": -0.01, "r²SCAN+rVV10": -0.15, "optB88-vdW": 0.04, "RPBE": 0.63}, {"member": "(Cp)*, 3 in the cell, or 1.7 a nm² (Cp is cyclopentadienyl, C5H5)", "note": "Its own record lists doubts.", "rev-vdW-DF2": 0.07, "r²SCAN+rVV10": -0.02, "optB88-vdW": 0.08, "RPBE": 0.65}, {"member": "(EtCp)*, 3 in the cell, or 1.7 a nm² (EtCp is ethylcyclopentadienyl, C7H9)", "note": "Its own record lists doubts.", "rev-vdW-DF2": 0.11, "r²SCAN+rVV10": -0.02, "optB88-vdW": 0.15, "RPBE": 0.77}, {"member": "(MeCp)*, 3 in the cell, or 1.7 a nm² (MeCp is methylcyclopentadienyl, C6H7)", "note": "Its own record lists doubts.", "rev-vdW-DF2": 0.08, "r²SCAN+rVV10": -0.03, "optB88-vdW": 0.08, "RPBE": 0.75}, {"member": "acac*, 3 in the cell, or 1.7 a nm² (acac is acetylacetonate, C5H7O2)", "note": "Its own record lists doubts.", "rev-vdW-DF2": 0.02, "r²SCAN+rVV10": -0.07, "optB88-vdW": 0.01, "RPBE": 0.68}, {"member": "hfac*, 3 in the cell, or 1.7 a nm² (hfac is hexafluoroacetylacetonate, C5HO2F6)", "note": "Its own record lists doubts.", "rev-vdW-DF2": 0.03, "r²SCAN+rVV10": -0.04, "optB88-vdW": 0.04, "RPBE": 0.59}, {"member": "CH2CHCH2*, 3 in the cell, or 2.8 a nm²", "note": "Its own record lists doubts.", "rev-vdW-DF2": 0.26, "r²SCAN+rVV10": 0.15, "optB88-vdW": 0.25, "RPBE": 0.88}, {"member": "Cl*, 6 in the cell, or 5.6 a nm²", "rev-vdW-DF2": 0.4, "r²SCAN+rVV10": 0.31, "optB88-vdW": 0.4, "RPBE": 1.04}, {"member": "O*, 8 in the cell, or 7.5 a nm²", "rev-vdW-DF2": 0.63, "r²SCAN+rVV10": 0.48, "optB88-vdW": 0.61, "RPBE": 1.3}], "agreement": {"margin": 0.05, "all methods but RPBE": {"on_each_member's_sign": {"agree": 3, "disagree": 0, "too_close_to_tell": 6}, "on_each_pair's_order": {"agree": 22, "disagree": 0, "too_close_to_tell": 14}}, "all methods": {"on_each_member's_sign": {"agree": 3, "disagree": 2, "too_close_to_tell": 4}, "on_each_pair's_order": {"agree": 22, "disagree": 0, "too_close_to_tell": 14}}, "r²SCAN+rVV10 against rev-vdW-DF2": {"on_each_member's_sign": {"agree": 3, "disagree": 0, "too_close_to_tell": 6}, "on_each_pair's_order": {"agree": 24, "disagree": 0, "too_close_to_tell": 12}, "mean_difference": -0.109, "mean_absolute_difference_as_percent_of_the_mean_size": 60.9, "mean_absolute_difference_in_changes_between_members_as_percent_of_their_mean_size": 13.6}, "optB88-vdW against rev-vdW-DF2": {"on_each_member's_sign": {"agree": 6, "disagree": 0, "too_close_to_tell": 3}, "on_each_pair's_order": {"agree": 25, "disagree": 0, "too_close_to_tell": 11}, "mean_difference": 0.00778, "mean_absolute_difference_as_percent_of_the_mean_size": 9.3, "mean_absolute_difference_in_changes_between_members_as_percent_of_their_mean_size": 11.4}, "RPBE against rev-vdW-DF2": {"on_each_member's_sign": {"agree": 6, "disagree": 0, "too_close_to_tell": 3}, "on_each_pair's_order": {"agree": 26, "disagree": 0, "too_close_to_tell": 10}, "mean_difference": 0.633, "mean_absolute_difference_as_percent_of_the_mean_size": 354.0, "mean_absolute_difference_in_changes_between_members_as_percent_of_their_mean_size": 19.3}}}]}